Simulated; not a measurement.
{"formula": "Na2Mg2F7", "space_group": "Fd-3m", "property": "band gap", "method": {"name": "HSE06, without phonons or spin–orbit coupling", "program": "dft", "known_error": "In our tests HSE06 and r²SCAN disagreed on which magnets are half-metals, as on Co₂MnSi and Co₂FeSi, and we have no test of one spin's gap against measurement."}, "notes": ["HSE06 exaggerates a metal's splitting of the spins, and can make a half-metal of one that really has no such gap, or no moments.", "The calculation keeps the crystal's symmetry, so it could miss a gap that needs orbitals or charges to order, or atoms to pair.", "The remaining notes are on the crystal's structure and ground state.", "r²SCAN can give a metal moments that are too large, or that the real one lacks, and can choose the wrong order."], "caution": "The crystal's structure or ground state is in some doubt; see the notes after the results.", "structure": {"origin_choice": 2, "cell": {"a": 10.258}, "sites": [["Na", "16c", 0, 0, 0], ["Mg", "16d", 0.5, 0.5, 0.5], ["F", "8a", 0.125, 0.125, 0.125], ["F", "48f", 0.4266, 0.125, 0.125]], "relaxed_in": "r²SCAN", "starting_structure": "a calculated one from the Alexandria database"}, "values": {"band_gap_eV": 0.0, "gap_of_one_spin_eV": 9.51}, "ground_state": {"method": "r²SCAN", "program": "dft", "energy_above_hull_meV_per_atom": 88, "band_gap_eV": 0.0, "magnetic_order": "ferromagnetic", "kind_of_order_is_decided_in_this_method": false}, "notes_on_the_results": {"notes": ["The bands touch, cross or nearly do, so any gap is under 0.05 eV.", "The band edges aren't followed once the gap has closed, so how far the bands overlap or have crossed is unknown.", "It is a half-metal in HSE06: the majority spin has a gap of 9.51 eV, with the Fermi level about 0.6 eV above the gap's lower edge.", "In r²SCAN it is a half-metal too.", "The remaining notes are on the crystal's structure and ground state.", "The magnetic order is undecided, since the lowest states are too close to rank with confidence.", "The ground state's Fermi level lies less than 0.1 eV below a gap of about 7.9 eV, with 2 holes between them for every 22 atoms. The crystal's carriers and moments are those of holes in its anions' p bands. A functional without exact exchange spreads such holes too far, and so can a hybrid on the same symmetric structure. A real crystal would probably trap them, on single anions or in bonds between two, and not be a magnetic metal."]}, "run_times": {"this_property": ["HSE06 single point with band energies (22 atoms, 4×4×4 k-mesh, bands at 5 k-points, spin-polarised): 3.3 min on 16 vCPUs (Intel Xeon)."]}}